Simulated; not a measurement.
{"formula": "Sc4AuC2S", "space_group": "P-6m2", "property": "a calculation that gave no result", "of": {"calculation": "magnetocrystalline anisotropy", "settings": {"functional": "r2SCAN", "self-consistent": false}}, "method": {"name": "magnetocrystalline anisotropy, for the crystal as relaxed in r²SCAN", "program": "dft"}, "caution": "The crystal's structure or ground state is in some doubt; see the notes after the results.", "structure": {"cell": {"a": 3.428, "c": 12.628}, "sites": [["Sc", "2g", 0, 0, 0.3609], ["Sc", "2h", "1/3", "2/3", 0.1694], ["Au", "1a", 0, 0, 0], ["C", "2i", "2/3", "1/3", 0.2626], ["S", "1d", "1/3", "2/3", 0.5]], "relaxed_in": "r²SCAN", "starting_structure": "a calculated one from the Open Quantum Materials Database"}, "ground_state": {"method": "r²SCAN", "program": "dft", "energy_above_hull_meV_per_atom": 19, "magnetic_order": "ferromagnetic", "kind_of_order_is_decided_in_this_method": false}, "notes_on_the_results": {"notes": ["The anisotropy is not settled, since the spins' response to spin–orbit coupling could not be solved.", "The remaining notes are on the crystal's structure and ground state.", "The magnetic order is undecided, since a rougher run with opposed spins, which are slight within the atomic spheres, ended near or below parallel spins and wasn't followed up. DFT often gives a metal weak moments that the real one lacks, so this one's may not be real."]}, "run_times": {"this_calculation": ["r²SCAN single point with force-theorem magnetic anisotropy, stopped by an error (8 atoms, 363 k-points, spin-polarised): 28 s on 16 vCPUs (AMD EPYC)."]}}